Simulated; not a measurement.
{"material": "amorphous Nb₀.₇Al₀.₃O₂.₂ on 4H-SiC", "family": "amorphous insulators on GaN and silicon carbide", "design": {"channel": "4H-SiC", "host": "Nb", "guest": "Al", "share": 0.3, "nitrogen": 0}, "what": "one periodic stack of amorphous Nb₀.₇Al₀.₃O₂.₂ and 4H-SiC(0001), with two interfaces", "formula": "Al9Nb21C120H24O78Si120", "method": "Quenched from the melt with the learned potential PET-MAD, and partly relaxed in r²SCAN with the channel's inner planes held. The barriers use this stack's line-up, HSE06 edges for the channel, and dielectric-dependent PBE0 edges for the vibrating glass. The channel is two mirrored halves, whose backs are capped with hydrogen and face each other across a gap.", "check_against_measurements": {"summary": "Barriers for holes were compared with 18 photoemission values from three groups, mostly of simple oxides on GaN. A change of insulator within one group's values was 0.63 eV off, against 1.03 eV for predicting no change, but among the metal oxides alone it was hardly better than predicting no change. Barriers for electrons failed the same check (1.6 eV off, no better than no change), and oxynitrides, the interface's own dipole and the other properties are unchecked.", "properties": {"barrier for holes": {"bar": "missed, with an error in a change of 0.63 eV, where 0.5 was allowed and predicting no change gives 1.03", "least_change_taken_as_resolved": "0.65 eV"}}, "failed": {"barrier for electrons": "an error in a change of 1.63 eV, against a bar of 0.50 and 1.60 for predicting no change"}}, "known_limit": "Against 12 measured cases on GaN and SiC, ten of this method's conduction edges were within about 0.8 eV, as often high as low. MgO's was about 3 eV too low, and that of an oxide of Al and Ti 1.5 eV too high. So a change in the barrier for electrons between insulators was no better than predicting none.", "caveats": ["By our own rule, a cell is partly crystallised if its cations' strongest Bragg peak is over half a perfect crystal's. Glassy ones have 0.15 to 0.4 of it, and some lie between.", "The hybrid's gaps of these glasses can miss those of real films by about 2 eV either way. Silica's is 9.9 eV against a measured 8.9 (Afanas'ev and Stesmans, 2000), and MgO's barriers on GaN are 2.3 eV for holes and 0.1 for electrons, against a measured 1.2 and 2.8 (Supardan and colleagues, 2019)."], "quench_ps": 13.8, "partly_crystallised": false, "strongest_bragg_peak_of_the_cations": 0.287, "barriers_ev": {"electrons": -0.143, "holes": 2.803}, "r2scan_gap_at_one_k_point_ev": 1.747, "largest_force_left_ev_angstrom": 0.585, "structure_from_learned_potential": {"lattice_angstrom": [[9.228, 5.328, 0.0], [-9.228, 5.328, 0.0], [0.0, 0.0, 45.801]], "sites_fractional": [["Si", 0.0038, 0.5058, 0.5983], ["Si", 0.1733, 0.8375, 0.5992], ["Si", 0.0045, 0.0029, 0.5992], ["Si", 0.172, 0.3367, 0.598], ["Si", 0.3396, 0.671, 0.5993], ["Si", 0.3412, 0.1695, 0.5988], ["Si", 0.501, 0.501, 0.5983], ["Si", 0.6705, 0.8386, 0.5982], ["Si", 0.5043, 0.0026, 0.5987], ["Si", 0.6721, 0.3376, 0.5981], ["Si", 0.8371, 0.669, 0.598], ["Si", 0.8391, 0.17, 0.599], ["C", 0.1721, 0.6701, 0.585], ["C", 0.3388, 0.0026, 0.5845], ["C", 0.1724, 0.1696, 0.5851], ["C", 0.3361, 0.5029, 0.5846], ["C", 0.5038, 0.8373, 0.5846], ["C", 0.5048, 0.3374, 0.5843], ["C", 0.6688, 0.6695, 0.5856], ["C", 0.8373, 0.0022, 0.5845], ["C", 0.6709, 0.1687, 0.5851], ["C", 0.8366, 0.503, 0.584], ["C", 0.0043, 0.8362, 0.5852], ["C", 0.0049, 0.3378, 0.585], ["Si", 0.1677, 0.6673, 0.5438], ["Si", 0.3343, 0.0003, 0.5436], ["Si", 0.1677, 0.1671, 0.5438], ["Si", 0.3333, 0.5003, 0.5435], ["Si", 0.5003, 0.8343, 0.5435], ["Si", 0.5006, 0.334, 0.5434], ["Si", 0.6669, 0.6671, 0.5438], ["Si", 0.8338, 0.0003, 0.5436], ["Si", 0.6671, 0.1666, 0.5437], ["Si", 0.8337, 0.5003, 0.5433], ["Si", 0.0009, 0.834, 0.5439], ["Si", 0.0008, 0.3341, 0.5437], ["C", 0.1667, 0.5, 0.5297], ["C", 0.3333, 0.8333, 0.5297], ["C", 0.1667, 1.0, 0.5297], ["C", 0.3333, 0.3333, 0.5297], ["C", 0.5, 0.6667, 0.5297], ["C", 0.5, 0.1667, 0.5297], ["C", 0.6667, 0.5, 0.5297], ["C", 0.8333, 0.8333, 0.5297], ["C", 0.6667, 1.0, 0.5297], ["C", 0.8333, 0.3333, 0.5297], ["C", 0.0, 0.6667, 0.5297], ["C", 0.0, 0.1667, 0.5297], ["Si", 0.1667, 0.5, 0.4884], ["Si", 0.3333, 0.8333, 0.4884], ["Si", 0.1667, 1.0, 0.4884], ["Si", 0.3333, 0.3333, 0.4884], ["Si", 0.5, 0.6667, 0.4884], ["Si", 0.5, 0.1667, 0.4884], ["Si", 0.6667, 0.5, 0.4884], ["Si", 0.8333, 0.8333, 0.4884], ["Si", 0.6667, 1.0, 0.4884], ["Si", 0.8333, 0.3333, 0.4884], ["Si", 0.0, 0.6667, 0.4884], ["Si", 0.0, 0.1667, 0.4884], ["C", 0.1667, 0.6667, 0.4746], ["C", 0.3333, 0.0, 0.4746], ["C", 0.1667, 0.1667, 0.4746], ["C", 0.3333, 0.5, 0.4746], ["C", 0.5, 0.8333, 0.4746], ["C", 0.5, 0.3333, 0.4746], ["C", 0.6667, 0.6667, 0.4746], ["C", 0.8333, 0.0, 0.4746], ["C", 0.6667, 0.1667, 0.4746], ["C", 0.8333, 0.5, 0.4746], ["C", 0.0, 0.8333, 0.4746], ["C", 0.0, 0.3333, 0.4746], ["Si", 0.1667, 0.6667, 0.4334], ["Si", 0.3333, 0.0, 0.4334], ["Si", 0.1667, 0.1667, 0.4334], ["Si", 0.3333, 0.5, 0.4334], ["Si", 0.5, 0.8333, 0.4334], ["Si", 0.5, 0.3333, 0.4334], ["Si", 0.6667, 0.6667, 0.4334], ["Si", 0.8333, 0.0, 0.4334], ["Si", 0.6667, 0.1667, 0.4334], ["Si", 0.8333, 0.5, 0.4334], ["Si", 0.0, 0.8333, 0.4334], ["Si", 0.0, 0.3333, 0.4334], ["C", 1.0, 0.5, 0.4198], ["C", 0.1667, 0.8333, 0.4198], ["C", 0.0, 0.0, 0.4198], ["C", 0.1667, 0.3333, 0.4198], ["C", 0.3333, 0.6667, 0.4198], ["C", 0.3333, 0.1667, 0.4198], ["C", 0.5, 0.5, 0.4198], ["C", 0.6667, 0.8333, 0.4198], ["C", 0.5, 1.0, 0.4198], ["C", 0.6667, 0.3333, 0.4198], ["C", 0.8333, 0.6667, 0.4198], ["C", 0.8333, 0.1667, 0.4198], ["Si", 1.0, 0.5, 0.3784], ["Si", 0.1667, 0.8333, 0.3784], ["Si", 0.0, 0.0, 0.3784], ["Si", 0.1667, 0.3333, 0.3784], ["Si", 0.3333, 0.6667, 0.3784], ["Si", 0.3333, 0.1667, 0.3784], ["Si", 0.5, 0.5, 0.3784], ["Si", 0.6667, 0.8333, 0.3784], ["Si", 0.5, 1.0, 0.3784], ["Si", 0.6667, 0.3333, 0.3784], ["Si", 0.8333, 0.6667, 0.3784], ["Si", 0.8333, 0.1667, 0.3784], ["C", 0.1667, 0.6667, 0.3647], ["C", 0.3333, 0.0, 0.3647], ["C", 0.1667, 0.1667, 0.3647], ["C", 0.3333, 0.5, 0.3647], ["C", 0.5, 0.8333, 0.3647], ["C", 0.5, 0.3333, 0.3647], ["C", 0.6667, 0.6667, 0.3647], ["C", 0.8333, 0.0, 0.3647], ["C", 0.6667, 0.1667, 0.3647], ["C", 0.8333, 0.5, 0.3647], ["C", 0.0, 0.8333, 0.3647], ["C", 0.0, 0.3333, 0.3647], ["H", 0.1667, 0.6667, 0.3413], ["H", 0.3333, 0.0, 0.3413], ["H", 0.1667, 0.1667, 0.3413], ["H", 0.3333, 0.5, 0.3413], ["H", 0.5, 0.8333, 0.3413], ["H", 0.5, 0.3333, 0.3413], ["H", 0.6667, 0.6667, 0.3413], ["H", 0.8333, 0.0, 0.3413], ["H", 0.6667, 0.1667, 0.3413], ["H", 0.8333, 0.5, 0.3413], ["H", 0.0, 0.8333, 0.3413], ["H", 0.0, 0.3333, 0.3413], ["Si", 0.9973, 0.5006, 0.0027], ["Si", 0.1644, 0.8311, 0.9998], ["Si", 0.0031, 0.0001, 0.9984], ["Si", 0.1673, 0.3371, 0.0001], ["Si", 0.334, 0.6691, 0.9998], ["Si", 0.3329, 0.1655, 0.9994], ["Si", 0.5006, 0.5014, 0.9996], ["Si", 0.6648, 0.8339, 0.999], ["Si", 0.4992, 0.9987, 0.9991], ["Si", 0.6654, 0.3374, 0.9986], ["Si", 0.8341, 0.666, 0.9994], ["Si", 0.8349, 0.1707, 0.9991], ["C", 0.166, 0.6673, 0.014], ["C", 0.3316, 0.9989, 0.0132], ["C", 0.167, 0.1687, 0.0127], ["C", 0.3339, 0.5011, 0.0132], ["C", 0.5004, 0.8345, 0.0146], ["C", 0.4978, 0.3327, 0.0132], ["C", 0.6681, 0.6677, 0.013], ["C", 0.8357, 0.0023, 0.0117], ["C", 0.6668, 0.1693, 0.0121], ["C", 0.8308, 0.5002, 0.0145], ["C", 0.9994, 0.8334, 0.0134], ["C", 0.0004, 0.3342, 0.0144], ["Si", 0.1671, 0.6675, 0.0551], ["Si", 0.333, 0.9996, 0.0546], ["Si", 0.1667, 0.167, 0.0545], ["Si", 0.3337, 0.5003, 0.0547], ["Si", 0.5001, 0.8336, 0.0549], ["Si", 0.4996, 0.333, 0.0546], ["Si", 0.6669, 0.6669, 0.0544], ["Si", 0.8337, 0.0003, 0.054], ["Si", 0.6667, 0.1671, 0.0541], ["Si", 0.8323, 0.4999, 0.0552], ["Si", 0.9997, 0.8333, 0.0547], ["Si", 1.0, 0.3331, 0.0553], ["C", 0.1667, 0.5, 0.0686], ["C", 0.3333, 0.8333, 0.0686], ["C", 0.1667, 1.0, 0.0686], ["C", 0.3333, 0.3333, 0.0686], ["C", 0.5, 0.6667, 0.0686], ["C", 0.5, 0.1667, 0.0686], ["C", 0.6667, 0.5, 0.0686], ["C", 0.8333, 0.8333, 0.0686], ["C", 0.6667, 1.0, 0.0686], ["C", 0.8333, 0.3333, 0.0686], ["C", 0.0, 0.6667, 0.0686], ["C", 0.0, 0.1667, 0.0686], ["Si", 0.1667, 0.5, 0.1099], ["Si", 0.3333, 0.8333, 0.1099], ["Si", 0.1667, 1.0, 0.1099], ["Si", 0.3333, 0.3333, 0.1099], ["Si", 0.5, 0.6667, 0.1099], ["Si", 0.5, 0.1667, 0.1099], ["Si", 0.6667, 0.5, 0.1099], ["Si", 0.8333, 0.8333, 0.1099], ["Si", 0.6667, 1.0, 0.1099], ["Si", 0.8333, 0.3333, 0.1099], ["Si", 0.0, 0.6667, 0.1099], ["Si", 0.0, 0.1667, 0.1099], ["C", 0.1667, 0.6667, 0.1237], ["C", 0.3333, 0.0, 0.1237], ["C", 0.1667, 0.1667, 0.1237], ["C", 0.3333, 0.5, 0.1237], ["C", 0.5, 0.8333, 0.1237], ["C", 0.5, 0.3333, 0.1237], ["C", 0.6667, 0.6667, 0.1237], ["C", 0.8333, 0.0, 0.1237], ["C", 0.6667, 0.1667, 0.1237], ["C", 0.8333, 0.5, 0.1237], ["C", 0.0, 0.8333, 0.1237], ["C", 0.0, 0.3333, 0.1237], ["Si", 0.1667, 0.6667, 0.1649], ["Si", 0.3333, 0.0, 0.1649], ["Si", 0.1667, 0.1667, 0.1649], ["Si", 0.3333, 0.5, 0.1649], ["Si", 0.5, 0.8333, 0.1649], ["Si", 0.5, 0.3333, 0.1649], ["Si", 0.6667, 0.6667, 0.1649], ["Si", 0.8333, 0.0, 0.1649], ["Si", 0.6667, 0.1667, 0.1649], ["Si", 0.8333, 0.5, 0.1649], ["Si", 0.0, 0.8333, 0.1649], ["Si", 0.0, 0.3333, 0.1649], ["C", 1.0, 0.5, 0.1785], ["C", 0.1667, 0.8333, 0.1785], ["C", 0.0, 0.0, 0.1785], ["C", 0.1667, 0.3333, 0.1785], ["C", 0.3333, 0.6667, 0.1785], ["C", 0.3333, 0.1667, 0.1785], ["C", 0.5, 0.5, 0.1785], ["C", 0.6667, 0.8333, 0.1785], ["C", 0.5, 1.0, 0.1785], ["C", 0.6667, 0.3333, 0.1785], ["C", 0.8333, 0.6667, 0.1785], ["C", 0.8333, 0.1667, 0.1785], ["Si", 1.0, 0.5, 0.2199], ["Si", 0.1667, 0.8333, 0.2199], ["Si", 0.0, 0.0, 0.2199], ["Si", 0.1667, 0.3333, 0.2199], ["Si", 0.3333, 0.6667, 0.2199], ["Si", 0.3333, 0.1667, 0.2199], ["Si", 0.5, 0.5, 0.2199], ["Si", 0.6667, 0.8333, 0.2199], ["Si", 0.5, 1.0, 0.2199], ["Si", 0.6667, 0.3333, 0.2199], ["Si", 0.8333, 0.6667, 0.2199], ["Si", 0.8333, 0.1667, 0.2199], ["C", 0.1667, 0.6667, 0.2337], ["C", 0.3333, 0.0, 0.2337], ["C", 0.1667, 0.1667, 0.2337], ["C", 0.3333, 0.5, 0.2337], ["C", 0.5, 0.8333, 0.2337], ["C", 0.5, 0.3333, 0.2337], ["C", 0.6667, 0.6667, 0.2337], ["C", 0.8333, 0.0, 0.2337], ["C", 0.6667, 0.1667, 0.2337], ["C", 0.8333, 0.5, 0.2337], ["C", 0.0, 0.8333, 0.2337], ["C", 0.0, 0.3333, 0.2337], ["H", 0.1667, 0.6667, 0.257], ["H", 0.3333, 0.0, 0.257], ["H", 0.1667, 0.1667, 0.257], ["H", 0.3333, 0.5, 0.257], ["H", 0.5, 0.8333, 0.257], ["H", 0.5, 0.3333, 0.257], ["H", 0.6667, 0.6667, 0.257], ["H", 0.8333, 0.0, 0.257], ["H", 0.6667, 0.1667, 0.257], ["H", 0.8333, 0.5, 0.257], ["H", 0.0, 0.8333, 0.257], ["H", 0.0, 0.3333, 0.257], ["O", 0.0306, 0.9983, 0.9628], ["O", 0.1765, 0.3481, 0.848], ["Nb", 0.9083, 0.9034, 0.7596], ["O", 0.2222, 0.2773, 0.735], ["O", 0.9486, 0.8416, 0.8561], ["O", 0.489, 0.8085, 0.9125], ["O", 0.4929, 0.9841, 0.964], ["O", 0.5458, 0.3262, 0.7927], ["Nb", 0.7664, 0.3712, 0.8354], ["O", 0.1719, 0.3303, 0.6351], ["O", 0.4682, 0.656, 0.6826], ["O", 0.0459, 0.5149, 0.9171], ["O", 0.5691, 0.5916, 0.7768], ["Nb", 0.5271, 0.1546, 0.7773], ["O", 0.7332, 0.8665, 0.743], ["O", 0.645, 0.9496, 0.6941], ["O", 0.3617, 0.6783, 0.6344], ["O", 0.5047, 0.317, 0.9123], ["O", 0.6436, 0.7024, 0.8427], ["O", 0.0879, 0.9821, 0.7376], ["O", 0.3393, 0.6795, 0.9648], ["O", 0.7073, 0.9627, 0.814], ["O", 0.6617, 0.3605, 0.9634], ["Nb", 0.3946, 0.8716, 0.8375], ["Al", 0.7448, 0.0368, 0.7298], ["O", 0.6586, 0.0791, 0.7618], ["O", 0.5142, 0.0318, 0.8591], ["O", 0.3767, 0.6902, 0.7391], ["O", 0.5875, 0.6041, 0.9067], ["O", 0.3402, 0.8126, 0.684], ["Nb", 0.1273, 0.1843, 0.8266], ["O", 0.0423, 0.7302, 0.6844], ["O", 0.8497, 0.6972, 0.76], ["Al", 0.0054, 0.2772, 0.8673], ["O", 0.9145, 0.3685, 0.8551], ["O", 0.5108, 0.0099, 0.6363], ["O", 0.8077, 0.5385, 0.9139], ["O", 0.0077, 0.0186, 0.6343], ["O", 0.2537, 0.0295, 0.6869], ["Al", 0.0133, 0.343, 0.7018], ["O", 0.1833, 0.8439, 0.634], ["O", 0.649, 0.8328, 0.964], ["O", 0.9782, 0.2378, 0.7995], ["O", 0.9913, 0.4981, 0.9668], ["Nb", 0.7931, 0.8854, 0.8389], ["O", 0.0097, 0.2597, 0.9049], ["Nb", 0.1231, 0.9277, 0.8733], ["O", 0.3195, 0.1463, 0.9632], ["Nb", 0.1043, 0.2988, 0.764], ["O", 0.7391, 0.5058, 0.688], ["O", 0.7148, 0.2255, 0.8071], ["O", 0.1127, 0.0495, 0.9047], ["O", 0.0536, 0.4017, 0.7392], ["O", 0.8055, 0.2147, 0.7151], ["O", 0.8387, 0.6619, 0.6336], ["Al", 0.3216, 0.6588, 0.7031], ["O", 0.841, 0.6542, 0.9635], ["O", 0.3656, 0.1702, 0.6336], ["O", 0.4067, 0.1344, 0.7436], ["O", 0.6606, 0.8487, 0.6344], ["Nb", 0.5322, 0.8469, 0.6631], ["O", 0.9225, 0.1071, 0.7521], ["O", 0.4154, 0.7304, 0.8572], ["O", 0.3371, 0.0224, 0.908], ["O", 0.6691, 0.3299, 0.6336], ["O", 0.6734, 0.1722, 0.9111], ["Nb", 0.7002, 0.5218, 0.7768], ["O", 0.9962, 0.5208, 0.6335], ["Nb", 0.4193, 0.6469, 0.7755], ["O", 0.0211, 0.1971, 0.6869], ["O", 0.5071, 0.499, 0.9638], ["Nb", 0.1811, 0.9991, 0.938], ["Al", 0.2124, 0.8633, 0.6711], ["O", 0.8574, 0.1989, 0.9631], ["Nb", 0.5277, 0.1612, 0.8932], ["O", 0.1981, 0.4885, 0.6889], ["Al", 0.9997, 0.1618, 0.6508], ["Nb", 0.7253, 0.3377, 0.7071], ["Nb", 0.9789, 0.6313, 0.9344], ["Al", 0.5182, 0.1814, 0.6502], ["O", 0.5624, 0.2028, 0.6874], ["O", 0.0741, 0.8002, 0.9107], ["O", 0.6203, 0.3197, 0.8607], ["Nb", 0.6211, 0.4753, 0.9342], ["O", 0.4127, 0.0169, 0.8024], ["O", 0.8574, 0.1727, 0.634], ["O", 0.6992, 0.391, 0.7464], ["O", 0.7354, 0.9082, 0.8785], ["O", 0.2023, 0.2089, 0.7897], ["Al", 0.4936, 0.8307, 0.9499], ["Nb", 0.9052, 0.581, 0.663], ["O", 0.8079, 0.5366, 0.8114], ["O", 0.2161, 0.8338, 0.8517], ["Nb", 0.562, 0.7382, 0.885], ["O", 0.2543, 0.4814, 0.7837], ["O", 0.93, 0.9341, 0.8001], ["Nb", 0.2594, 0.1319, 0.7199], ["O", 0.4142, 0.7761, 0.8004], ["O", 0.9454, 0.1046, 0.8499], ["O", 0.4792, 0.4897, 0.6341], ["O", 0.916, 0.4256, 0.6863], ["Al", 0.7897, 0.1186, 0.7922], ["O", 0.2137, 0.0917, 0.8474], ["Nb", 0.0097, 0.3417, 0.9399], ["O", 0.1568, 0.3467, 0.9634], ["O", 0.3548, 0.3252, 0.6865], ["O", 0.1483, 0.8224, 0.9631], ["Nb", 0.3405, 0.4533, 0.6642]]}, "structure_after_r2scan": {"lattice_angstrom": [[9.228, 5.328, 0.0], [-9.228, 5.328, 0.0], [0.0, 0.0, 45.801]], "sites_fractional": [["Si", 0.0002, 0.501, 0.5981], ["Si", 0.1686, 0.8339, 0.5989], ["Si", 0.001, 0.9984, 0.5991], ["Si", 0.1675, 0.3318, 0.598], ["Si", 0.3348, 0.6668, 0.5987], ["Si", 0.3377, 0.1653, 0.599], ["Si", 0.4964, 0.4965, 0.599], ["Si", 0.6669, 0.8347, 0.5982], ["Si", 0.5006, 0.9982, 0.5978], ["Si", 0.6694, 0.3338, 0.5981], ["Si", 0.8335, 0.6648, 0.5981], ["Si", 0.8366, 0.1661, 0.5995], ["C", 0.1683, 0.6667, 0.5851], ["C", 0.3351, 0.999, 0.5845], ["C", 0.1695, 0.1658, 0.5854], ["C", 0.3325, 0.4989, 0.5849], ["C", 0.5006, 0.8332, 0.5845], ["C", 0.502, 0.3342, 0.5848], ["C", 0.665, 0.6655, 0.5862], ["C", 0.834, 0.9987, 0.5848], ["C", 0.6687, 0.1655, 0.5854], ["C", 0.8336, 0.4993, 0.5841], ["C", 0.0002, 0.8323, 0.5852], ["C", 0.0016, 0.3338, 0.5851], ["Si", 0.167, 0.6667, 0.5437], ["Si", 0.3336, 0.9998, 0.5434], ["Si", 0.1674, 0.1664, 0.5438], ["Si", 0.3327, 0.4994, 0.5435], ["Si", 0.4999, 0.8336, 0.5433], ["Si", 0.5002, 0.3337, 0.5436], ["Si", 0.6662, 0.6663, 0.5439], ["Si", 0.8332, 0.9996, 0.5437], ["Si", 0.6671, 0.1662, 0.5437], ["Si", 0.8332, 0.4998, 0.5432], ["Si", 1.0, 0.8332, 0.5438], ["Si", 0.0003, 0.3334, 0.5436], ["C", 0.1667, 0.5, 0.5297], ["C", 0.3333, 0.8333, 0.5297], ["C", 0.1667, 1.0, 0.5297], ["C", 0.3333, 0.3333, 0.5297], ["C", 0.5, 0.6667, 0.5297], ["C", 0.5, 0.1667, 0.5297], ["C", 0.6667, 0.5, 0.5297], ["C", 0.8333, 0.8333, 0.5297], ["C", 0.6667, 1.0, 0.5297], ["C", 0.8333, 0.3333, 0.5297], ["C", 0.0, 0.6667, 0.5297], ["C", 0.0, 0.1667, 0.5297], ["Si", 0.1667, 0.5, 0.4884], ["Si", 0.3333, 0.8333, 0.4884], ["Si", 0.1667, 1.0, 0.4884], ["Si", 0.3333, 0.3333, 0.4884], ["Si", 0.5, 0.6667, 0.4884], ["Si", 0.5, 0.1667, 0.4884], ["Si", 0.6667, 0.5, 0.4884], ["Si", 0.8333, 0.8333, 0.4884], ["Si", 0.6667, 1.0, 0.4884], ["Si", 0.8333, 0.3333, 0.4884], ["Si", 0.0, 0.6667, 0.4884], ["Si", 0.0, 0.1667, 0.4884], ["C", 0.1667, 0.6667, 0.4746], ["C", 0.3333, 0.0, 0.4746], ["C", 0.1667, 0.1667, 0.4746], ["C", 0.3333, 0.5, 0.4746], ["C", 0.5, 0.8333, 0.4746], ["C", 0.5, 0.3333, 0.4746], ["C", 0.6667, 0.6667, 0.4746], ["C", 0.8333, 0.0, 0.4746], ["C", 0.6667, 0.1667, 0.4746], ["C", 0.8333, 0.5, 0.4746], ["C", 0.0, 0.8333, 0.4746], ["C", 0.0, 0.3333, 0.4746], ["Si", 0.1667, 0.6667, 0.4334], ["Si", 0.3333, 0.0, 0.4334], ["Si", 0.1667, 0.1667, 0.4334], ["Si", 0.3333, 0.5, 0.4334], ["Si", 0.5, 0.8333, 0.4334], ["Si", 0.5, 0.3333, 0.4334], ["Si", 0.6667, 0.6667, 0.4334], ["Si", 0.8333, 0.0, 0.4334], ["Si", 0.6667, 0.1667, 0.4334], ["Si", 0.8333, 0.5, 0.4334], ["Si", 0.0, 0.8333, 0.4334], ["Si", 0.0, 0.3333, 0.4334], ["C", 1.0, 0.5, 0.4198], ["C", 0.1667, 0.8333, 0.4198], ["C", 0.0, 0.0, 0.4198], ["C", 0.1667, 0.3333, 0.4198], ["C", 0.3333, 0.6667, 0.4198], ["C", 0.3333, 0.1667, 0.4198], ["C", 0.5, 0.5, 0.4198], ["C", 0.6667, 0.8333, 0.4198], ["C", 0.5, 1.0, 0.4198], ["C", 0.6667, 0.3333, 0.4198], ["C", 0.8333, 0.6667, 0.4198], ["C", 0.8333, 0.1667, 0.4198], ["Si", 1.0, 0.5, 0.3784], ["Si", 0.1667, 0.8333, 0.3784], ["Si", 0.0, 0.0, 0.3784], ["Si", 0.1667, 0.3333, 0.3784], ["Si", 0.3333, 0.6667, 0.3784], ["Si", 0.3333, 0.1667, 0.3784], ["Si", 0.5, 0.5, 0.3784], ["Si", 0.6667, 0.8333, 0.3784], ["Si", 0.5, 1.0, 0.3784], ["Si", 0.6667, 0.3333, 0.3784], ["Si", 0.8333, 0.6667, 0.3784], ["Si", 0.8333, 0.1667, 0.3784], ["C", 0.1667, 0.6667, 0.3647], ["C", 0.3333, 0.0, 0.3647], ["C", 0.1667, 0.1667, 0.3647], ["C", 0.3333, 0.5, 0.3647], ["C", 0.5, 0.8333, 0.3647], ["C", 0.5, 0.3333, 0.3647], ["C", 0.6667, 0.6667, 0.3647], ["C", 0.8333, 0.0, 0.3647], ["C", 0.6667, 0.1667, 0.3647], ["C", 0.8333, 0.5, 0.3647], ["C", 0.0, 0.8333, 0.3647], ["C", 0.0, 0.3333, 0.3647], ["H", 0.1667, 0.6667, 0.3413], ["H", 0.3333, 0.0, 0.3413], ["H", 0.1667, 0.1667, 0.3413], ["H", 0.3333, 0.5, 0.3413], ["H", 0.5, 0.8333, 0.3413], ["H", 0.5, 0.3333, 0.3413], ["H", 0.6667, 0.6667, 0.3413], ["H", 0.8333, 0.0, 0.3413], ["H", 0.6667, 0.1667, 0.3413], ["H", 0.8333, 0.5, 0.3413], ["H", 0.0, 0.8333, 0.3413], ["H", 0.0, 0.3333, 0.3413], ["Si", 0.9962, 0.4998, 0.0029], ["Si", 0.1638, 0.8309, 0.9999], ["Si", 0.001, 0.9996, 0.9996], ["Si", 0.1663, 0.3364, 0.0002], ["Si", 0.3342, 0.6692, 0.9996], ["Si", 0.3319, 0.1654, 0.9998], ["Si", 0.5002, 0.5013, 0.9997], ["Si", 0.6644, 0.8335, 0.9992], ["Si", 0.4987, 0.998, 0.9991], ["Si", 0.6643, 0.3363, 0.999], ["Si", 0.8334, 0.6654, 0.9996], ["Si", 0.8336, 0.1704, 0.9994], ["C", 0.1658, 0.6668, 0.0137], ["C", 0.3313, 0.9987, 0.013], ["C", 0.1662, 0.1685, 0.0129], ["C", 0.3334, 0.501, 0.013], ["C", 0.4998, 0.834, 0.0146], ["C", 0.4971, 0.3325, 0.0132], ["C", 0.6676, 0.6675, 0.0129], ["C", 0.8344, 0.002, 0.012], ["C", 0.6657, 0.1686, 0.0121], ["C", 0.8301, 0.4995, 0.0146], ["C", 0.9987, 0.8329, 0.0135], ["C", 0.9998, 0.334, 0.0144], ["Si", 0.1671, 0.6674, 0.055], ["Si", 0.3329, 0.9994, 0.0546], ["Si", 0.1667, 0.1671, 0.0547], ["Si", 0.3336, 0.5003, 0.0546], ["Si", 0.4999, 0.8333, 0.0549], ["Si", 0.4994, 0.3329, 0.0547], ["Si", 0.6669, 0.6668, 0.0545], ["Si", 0.8334, 0.0003, 0.0543], ["Si", 0.6664, 0.167, 0.0542], ["Si", 0.8321, 0.4997, 0.0553], ["Si", 0.9995, 0.833, 0.0548], ["Si", 0.9999, 0.333, 0.0554], ["C", 0.1667, 0.5, 0.0686], ["C", 0.3333, 0.8333, 0.0686], ["C", 0.1667, 1.0, 0.0686], ["C", 0.3333, 0.3333, 0.0686], ["C", 0.5, 0.6667, 0.0686], ["C", 0.5, 0.1667, 0.0686], ["C", 0.6667, 0.5, 0.0686], ["C", 0.8333, 0.8333, 0.0686], ["C", 0.6667, 1.0, 0.0686], ["C", 0.8333, 0.3333, 0.0686], ["C", 0.0, 0.6667, 0.0686], ["C", 0.0, 0.1667, 0.0686], ["Si", 0.1667, 0.5, 0.1099], ["Si", 0.3333, 0.8333, 0.1099], ["Si", 0.1667, 1.0, 0.1099], ["Si", 0.3333, 0.3333, 0.1099], ["Si", 0.5, 0.6667, 0.1099], ["Si", 0.5, 0.1667, 0.1099], ["Si", 0.6667, 0.5, 0.1099], ["Si", 0.8333, 0.8333, 0.1099], ["Si", 0.6667, 1.0, 0.1099], ["Si", 0.8333, 0.3333, 0.1099], ["Si", 0.0, 0.6667, 0.1099], ["Si", 0.0, 0.1667, 0.1099], ["C", 0.1667, 0.6667, 0.1237], ["C", 0.3333, 0.0, 0.1237], ["C", 0.1667, 0.1667, 0.1237], ["C", 0.3333, 0.5, 0.1237], ["C", 0.5, 0.8333, 0.1237], ["C", 0.5, 0.3333, 0.1237], ["C", 0.6667, 0.6667, 0.1237], ["C", 0.8333, 0.0, 0.1237], ["C", 0.6667, 0.1667, 0.1237], ["C", 0.8333, 0.5, 0.1237], ["C", 0.0, 0.8333, 0.1237], ["C", 0.0, 0.3333, 0.1237], ["Si", 0.1667, 0.6667, 0.1649], ["Si", 0.3333, 0.0, 0.1649], ["Si", 0.1667, 0.1667, 0.1649], ["Si", 0.3333, 0.5, 0.1649], ["Si", 0.5, 0.8333, 0.1649], ["Si", 0.5, 0.3333, 0.1649], ["Si", 0.6667, 0.6667, 0.1649], ["Si", 0.8333, 0.0, 0.1649], ["Si", 0.6667, 0.1667, 0.1649], ["Si", 0.8333, 0.5, 0.1649], ["Si", 0.0, 0.8333, 0.1649], ["Si", 0.0, 0.3333, 0.1649], ["C", 1.0, 0.5, 0.1785], ["C", 0.1667, 0.8333, 0.1785], ["C", 0.0, 0.0, 0.1785], ["C", 0.1667, 0.3333, 0.1785], ["C", 0.3333, 0.6667, 0.1785], ["C", 0.3333, 0.1667, 0.1785], ["C", 0.5, 0.5, 0.1785], ["C", 0.6667, 0.8333, 0.1785], ["C", 0.5, 1.0, 0.1785], ["C", 0.6667, 0.3333, 0.1785], ["C", 0.8333, 0.6667, 0.1785], ["C", 0.8333, 0.1667, 0.1785], ["Si", 1.0, 0.5, 0.2199], ["Si", 0.1667, 0.8333, 0.2199], ["Si", 0.0, 0.0, 0.2199], ["Si", 0.1667, 0.3333, 0.2199], ["Si", 0.3333, 0.6667, 0.2199], ["Si", 0.3333, 0.1667, 0.2199], ["Si", 0.5, 0.5, 0.2199], ["Si", 0.6667, 0.8333, 0.2199], ["Si", 0.5, 1.0, 0.2199], ["Si", 0.6667, 0.3333, 0.2199], ["Si", 0.8333, 0.6667, 0.2199], ["Si", 0.8333, 0.1667, 0.2199], ["C", 0.1667, 0.6667, 0.2337], ["C", 0.3333, 0.0, 0.2337], ["C", 0.1667, 0.1667, 0.2337], ["C", 0.3333, 0.5, 0.2337], ["C", 0.5, 0.8333, 0.2337], ["C", 0.5, 0.3333, 0.2337], ["C", 0.6667, 0.6667, 0.2337], ["C", 0.8333, 0.0, 0.2337], ["C", 0.6667, 0.1667, 0.2337], ["C", 0.8333, 0.5, 0.2337], ["C", 0.0, 0.8333, 0.2337], ["C", 0.0, 0.3333, 0.2337], ["H", 0.1667, 0.6667, 0.257], ["H", 0.3333, 0.0, 0.257], ["H", 0.1667, 0.1667, 0.257], ["H", 0.3333, 0.5, 0.257], ["H", 0.5, 0.8333, 0.257], ["H", 0.5, 0.3333, 0.257], ["H", 0.6667, 0.6667, 0.257], ["H", 0.8333, 0.0, 0.257], ["H", 0.6667, 0.1667, 0.257], ["H", 0.8333, 0.5, 0.257], ["H", 0.0, 0.8333, 0.257], ["H", 0.0, 0.3333, 0.257], ["O", 0.0249, 0.998, 0.9636], ["O", 0.1922, 0.3784, 0.8572], ["Nb", 0.8603, 0.8755, 0.7585], ["O", 0.1819, 0.2535, 0.7429], ["O", 0.9953, 0.8954, 0.8525], ["O", 0.5048, 0.8152, 0.912], ["O", 0.4942, 0.983, 0.9641], ["O", 0.5109, 0.3076, 0.7919], ["Nb", 0.7465, 0.3522, 0.8311], ["O", 0.1646, 0.322, 0.6355], ["O", 0.4451, 0.6415, 0.6829], ["O", 0.0591, 0.5257, 0.9179], ["O", 0.5358, 0.5645, 0.7775], ["Nb", 0.4797, 0.1339, 0.7752], ["O", 0.644, 0.8196, 0.7485], ["O", 0.6161, 0.9274, 0.6943], ["O", 0.3531, 0.6721, 0.6342], ["O", 0.4995, 0.3204, 0.9119], ["O", 0.6722, 0.7184, 0.8435], ["O", 0.0299, 0.9649, 0.7355], ["O", 0.3422, 0.6807, 0.9645], ["O", 0.7305, 0.9837, 0.8148], ["O", 0.6594, 0.3579, 0.9636], ["Nb", 0.401, 0.8703, 0.8365], ["Al", 0.6887, 0.0033, 0.7306], ["O", 0.6059, 0.0592, 0.7592], ["O", 0.515, 0.0355, 0.8563], ["O", 0.347, 0.6944, 0.737], ["O", 0.6109, 0.6185, 0.9073], ["O", 0.3195, 0.8033, 0.6821], ["Nb", 0.1782, 0.2165, 0.8397], ["O", 0.0217, 0.7006, 0.6834], ["O", 0.7949, 0.6679, 0.7531], ["Al", 0.003, 0.294, 0.868], ["O", 0.8978, 0.36, 0.8521], ["O", 0.5054, 0.0016, 0.6357], ["O", 0.8099, 0.5283, 0.9151], ["O", 0.0031, 0.0107, 0.6344], ["O", 0.2091, 0.004, 0.6888], ["Al", 0.9949, 0.3192, 0.7026], ["O", 0.1747, 0.8408, 0.6337], ["O", 0.6509, 0.8334, 0.9643], ["O", 0.9406, 0.2744, 0.7925], ["O", 0.9863, 0.4944, 0.9668], ["Nb", 0.8146, 0.9028, 0.8382], ["O", 0.9898, 0.2583, 0.9053], ["Nb", 0.1516, 0.9358, 0.8753], ["O", 0.3175, 0.1483, 0.9634], ["Nb", 0.1069, 0.3392, 0.7696], ["O", 0.7172, 0.4752, 0.6878], ["O", 0.6725, 0.1978, 0.8046], ["O", 0.1215, 0.0609, 0.9058], ["O", 0.0408, 0.3976, 0.7382], ["O", 0.7889, 0.1883, 0.7155], ["O", 0.8303, 0.6502, 0.6339], ["Al", 0.2935, 0.648, 0.7011], ["O", 0.8413, 0.654, 0.9636], ["O", 0.3621, 0.1652, 0.6341], ["O", 0.3501, 0.1178, 0.7431], ["O", 0.651, 0.8402, 0.6348], ["Nb", 0.5129, 0.8339, 0.6612], ["O", 0.8489, 0.0576, 0.7564], ["O", 0.4389, 0.7421, 0.8562], ["O", 0.3339, 0.0145, 0.9067], ["O", 0.6671, 0.3247, 0.6341], ["O", 0.6593, 0.1757, 0.9086], ["Nb", 0.6665, 0.4979, 0.774], ["O", 0.9889, 0.5074, 0.6336], ["Nb", 0.4457, 0.6834, 0.7693], ["O", 0.0225, 0.1802, 0.6884], ["O", 0.5075, 0.4984, 0.9637], ["Nb", 0.1729, 0.0031, 0.9395], ["Al", 0.1859, 0.8485, 0.6708], ["O", 0.855, 0.1988, 0.9634], ["Nb", 0.5151, 0.1657, 0.8905], ["O", 0.178, 0.4727, 0.6877], ["Al", 0.9961, 0.1523, 0.6513], ["Nb", 0.705, 0.3096, 0.7069], ["Nb", 0.9821, 0.6336, 0.9346], ["Al", 0.5141, 0.1718, 0.6494], ["O", 0.544, 0.1746, 0.687], ["O", 0.0649, 0.8051, 0.9103], ["O", 0.6096, 0.3212, 0.8575], ["Nb", 0.6224, 0.4735, 0.9349], ["O", 0.3732, 0.998, 0.8014], ["O", 0.8556, 0.1668, 0.6347], ["O", 0.6629, 0.3575, 0.7454], ["O", 0.7596, 0.9251, 0.8783], ["O", 0.1817, 0.233, 0.8011], ["Al", 0.4974, 0.8318, 0.9497], ["Nb", 0.8833, 0.5527, 0.6619], ["O", 0.7862, 0.5161, 0.8064], ["O", 0.2222, 0.8264, 0.853], ["Nb", 0.5869, 0.752, 0.8852], ["O", 0.2637, 0.5151, 0.7821], ["O", 0.9021, 0.8851, 0.7966], ["Nb", 0.2086, 0.1237, 0.7182], ["O", 0.4428, 0.7969, 0.7983], ["O", 0.9775, 0.1331, 0.8489], ["O", 0.4681, 0.481, 0.6352], ["O", 0.8938, 0.3951, 0.6858], ["Al", 0.7681, 0.1143, 0.7868], ["O", 0.2783, 0.1237, 0.8564], ["Nb", 0.0079, 0.3434, 0.9408], ["O", 0.155, 0.3439, 0.9635], ["O", 0.3283, 0.3117, 0.6898], ["O", 0.1468, 0.8231, 0.963], ["Nb", 0.327, 0.4426, 0.6647]]}, "definitions": "The barrier for holes is the channel's valence edge less the insulator's, and that for electrons is the insulator's conduction edge less the channel's. By our own rule, the glass's valence edge passes over one filled level for every 20 anions, which in oxides usually puts it 0.2 to 0.7 eV under the highest, and with nitrogen can put it further. Its conduction edge passes over up to as many empty levels that are spread over fewer than ten atoms.", "run_times": ["r²SCAN and HSE06 on the channel's crystal (8 atoms): 8 s on 16 vCPUs (Intel Xeon).", "melt, quench and vibrations of the glass with PET-MAD, 6 runs (96 atoms): 1,932 to 2,363 s each on 4 vCPUs (AMD EPYC).", "r²SCAN relaxation of the glass in the DFT code, 6 runs (96 atoms): 235 to 810 s each on 16 vCPUs (AMD EPYC, Intel Xeon).", "levels of the glass in the DFT code, once with HSE06 and twice with dielectric-dependent PBE0, 6 runs (96 atoms): 204 to 432 s each on 16 vCPUs (AMD EPYC, Intel Xeon).", "melt and quench of the insulator on the channel with PET-MAD, 10 runs (276 atoms): 1,043 to 2,283 s each on 16 vCPUs (AMD EPYC).", "r²SCAN relaxation of the stack in the DFT code, 10 runs (372 atoms): 255 to 457 s each on 16 vCPUs (AMD EPYC, Intel Xeon)."]}